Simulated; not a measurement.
{"formula": "Ca4Au10In3", "space_group": "Cmce", "property": "Bader charges", "method": {"name": "r²SCAN, with Bader's analysis of the density", "program": "our DFT code", "known_error": "In our tests on over 100 crystals, our DFT code's and VASP's mean charges of an element differed by 0.01 e in the median, and by about 0.3 e at most, in perchlorates, where our DFT code's match a calculation with all the electrons."}, "notes": ["Sites are numbered by element in the order of the structure's list, and are given only where an element's atoms differ by 0.05 e or more.", "A Bader charge is not an oxidation state: in a salt it's usually smaller, and in an alloy it also counts how the atoms share the space.", "Our own script averages the atoms' charges, and gives any maximum of the density on a bond between two like atoms of a non-metal or metalloid to those atoms.", "Electrons between the atoms, as in an electride, count as an atom's unless the density has a maximum there.", "The values leave out spin–orbit coupling."], "values": {"mean_charges_e": {"Ca": 1.44, "Au": -0.77, "In": 0.64}, "charges_of_unlike_sites_e": {"Au1": -0.7, "Au2": -0.79, "Au3": -0.79, "In1": 0.74, "In2": 0.59}, "mean_basin_volumes_Å3": {"Ca": 12.9, "Au": 24.8, "In": 18.9}}, "structure": {"cell": {"a": 13.842, "b": 10.085, "c": 10.202}, "sites": [["Ca", "8d", 0.3042, 0, 0], ["Ca", "8f", 0, 0.1978, 0.2981], ["Au", "8f", 0, 0.0987, 0.5966], ["Au", "16g", 0.1421, 0.0247, 0.7936], ["Au", "16g", 0.1424, 0.206, 0.016], ["In", "4a", 0, 0, 0], ["In", "8e", 0.25, 0.2321, 0.25]], "relaxed_in": "r²SCAN", "starting_structure": "a measured one from the Crystallography Open Database"}, "ground_state": {"method": "r²SCAN", "program": "our DFT code", "energy_above_hull_meV_per_atom": 0, "magnetic_order": "none"}, "run_times": {"this_property": ["Our DFT code, r²SCAN single point with Bader charges (34 atoms, 128 k-points): 55 s on 16 vCPUs (AMD EPYC)."]}}